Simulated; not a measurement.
{"formula": "KCaAsS4", "space_group": "P2_1/m", "property": "refractive index and optical absorption", "method": {"name": "r²SCAN+rVV10 by independent particles, moved to HSE06's gap, without excitons, local fields, phonons or spin–orbit coupling", "program": "dft", "known_error": "In our tests on 54 crystals with direct gaps over 1.2 eV, it missed the refractive index measured below the gap by 3% on average, while Abbe numbers were about a quarter too high, and absorption near the edge was often only half the measured."}, "notes": ["The onsets share the error of HSE06's gap. In our tests on 150 semiconductors to which it gave 1 to 4 eV, HSE06 missed the measured gap by 0.3 eV on average, and was up to about 1 eV too narrow in ionic ones.", "Coordinates of k are in the reciprocal axes of the conventional cell.", "The remaining notes are on the crystal's structure and ground state.", "The gap in r²SCAN+rVV10 is typically 20 to 30% too narrow, by our tests."], "values": {"refractive_index_at_long_wavelengths": 2.12, "electronic_permittivity": 4.5, "refractive_index_at_589_nm": 2.21, "refractive_index_at_589_nm_by_polarisation": {"at 31° from c": 2.16, "along b": 2.22, "at 13° from a": 2.24}, "birefringence_at_long_wavelengths": 0.07, "birefringence_at_589_nm": 0.088, "abbe_number": 17, "onset_of_direct_absorption_at_1_per_μm_eV": 3.27, "onset_above_band_gap_eV": 0.27, "onset_of_direct_absorption_at_10_per_μm_eV": 3.99, "direct_absorption_at_589_nm_per_μm": 0, "efficiency_of_an_ideal_solar_cell_0.5_μm_thick_by_direct_absorption_percent": 2.4}, "structure": {"cell": {"a": 6.581, "b": 6.675, "c": 8.479, "beta": 107.31}, "sites": [["K", "2e", 0.2386, 0.25, 0.4371], ["Ca", "2e", 0.2664, 0.25, 0.946], ["As", "2e", 0.7157, 0.25, 0.8176], ["S", "2e", 0.9097, 0.25, 0.0728], ["S", "2e", 0.9108, 0.25, 0.6536], ["S", "4f", 0.4991, 0.004, 0.2254]], "relaxed_in": "r²SCAN+rVV10", "starting_structure": "a calculated one from the Open Quantum Materials Database"}, "ground_state": {"method": "r²SCAN+rVV10", "program": "dft", "energy_above_hull_meV_per_atom": 0, "magnetic_order": "none"}, "notes_on_the_results": {"notes": ["Every transition is moved up by 0.77 eV, which makes the least direct gap 3.14 eV, as in HSE06. The band gap in HSE06 is 3.00 eV, and without phonons nothing is absorbed between the two.", "The transition across r²SCAN+rVV10's least direct gap, at the zone-boundary point k = (0.5, 0, 0), is weak: its Kane energy 2|p|²/m is 0.07 eV, as a mean over polarisations. That is summed over the 2 transitions within about 0.03 eV of the lowest. The first transition at that point whose mean Kane energy is 1 eV or more lies 1.03 eV higher.", "Some polarisation reaches 1 per μm at 3.19 eV, and at 3.67 eV all of them do, a spread of 0.48 eV. The first polarisation lies along b and the last at 45° from c, 90° apart.", "Up to 10 eV, the mean ε₂, smoothed by 0.1 eV, has peaks of 2.3 at 4.5 eV, 8.5 at 7.4 eV and 5.6 at 9.6 eV.", "Sunlight (AM1.5G) offers 1.8 mA/cm² above the band gap of 3.00 eV, of which a film 500 nm thick on a mirror, with no reflection at its front, absorbs 1.0 by direct transitions. With only the radiative loss of a perfect absorber with that gap, a film's efficiency would be 2.4%."]}, "run_times": {"this_property": ["HSE06 single point with band energies (14 atoms, 24 k-points, bands at 4 k-points): 17 s on 16 vCPUs (Intel Xeon).", "r²SCAN+rVV10 single point with independent-particle optics (14 atoms, 54 k-points, 133 bands, k·p interpolation between the k-points): 64 s on 4 vCPUs (Intel Xeon).", "r²SCAN+rVV10 single point with independent-particle optics (14 atoms, 54 k-points, 1 k-point for the optics, 35 empty bands): 37 s on 4 vCPUs (Intel Xeon).", "Together these used 11 vCPU-minutes."]}}